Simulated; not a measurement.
{"formula": "BaZr2Se4", "space_group": "Cmcm", "property": "band gap", "method": {"name": "HSE06, without phonons or spin–orbit coupling", "program": "dft", "known_error": "In our tests HSE06 closed several narrow gaps, of up to 0.3 eV, and an optical one of 0.75 eV. A zero can also be false where the real crystal has a lower symmetry."}, "notes": ["The calculation keeps the crystal's symmetry, so it could miss a gap that needs orbitals or charges to order, or atoms to pair."], "structure": {"cell": {"a": 4.1, "b": 12.87, "c": 13.507}, "sites": [["Ba", "4c", 0, 0.117, 0.25], ["Zr", "8f", 0, 0.379, 0.0588], ["Se", "4a", 0, 0, 0], ["Se", "4c", 0, 0.4258, 0.25], ["Se", "8f", 0, 0.2626, 0.6076]], "relaxed_in": "r²SCAN+rVV10", "starting_structure": "a calculated one from the Alexandria database"}, "values": {"band_gap_eV": 0.0}, "ground_state": {"method": "r²SCAN+rVV10", "program": "dft", "energy_above_hull_meV_per_atom": 87, "band_gap_eV": 0.0, "magnetic_order": "none"}, "run_times": {"this_property": ["HSE06 single point with band energies (14 atoms, 54 k-points, bands at 7 k-points): 34 s on 32 vCPUs (Intel Xeon)."]}}